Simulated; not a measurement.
{"formula": "Na14Cd2O9", "space_group": "P-3", "property": "point defect", "of": {"defect": "Li on Cd's site"}, "method": {"name": "r²SCAN supercell at one k-point, searched from several starting structures in PBEsol, relaxed in VASP, given its energies by single points in our DFT code, corrected for its size, and set against HSE06's band edges", "program": "VASP 6.6.1 for the supercells' structures, with our DFT code for their energies, our DFT code for the band edges and the permittivity, and pydefect 0.10.1 for the correction", "known_error": "Twenty-four acceptors' levels were 0.26 eV from measured ones on average, and mostly too deep, and localised holes were up to 0.8 eV too deep; formation energies were 0.5 eV off for Schottky and Frenkel pairs, nearly all in halides, and a like calculation of neutral oxygen vacancies was 0.8 eV off. All those tests but the oxygen vacancies' had VASP's energies for the supercells, and not our DFT code's. The cells weren't relaxed again in our DFT code, which would usually change the energies only slightly. A capture's relaxation and emission peak are more sensitive to that."}, "notes": ["Charges from +3 to −1 were calculated, in a supercell of 75 atoms whose images lie 11.5 Å apart. There, at one mean-value k-point, away from Γ, VASP relaxed 16 defect structures with PBEsol, and then, with r²SCAN, the best at each charge that the defect held. A relaxation stops, often at its first step in the second functional, once it is predicted to gain under 4 meV more in the first or 8 meV in the second, and that gain is counted. One that runs out of steps may have up to 50 meV left. The size correction (after Kumagai and Oba) uses a static permittivity of 6.6 to 7.7 by axis.", "The remaining notes are on the crystal's structure and ground state.", "The gap of an oxide of Zn, Cd, In or tetravalent Sn in r²SCAN is often half the real one."], "caution": "Some of these results are doubtful; see the notes after them.", "values": {"host_band_gap_eV": 2.89, "stable_charges": [0, -1], "further_charges_may_be_stable": true, "transition_levels": [{"charges": "0/-1", "above_valence_band_eV": 1.64, "below_conduction_band_eV": 1.25, "kind": "hole localised at the defect"}], "formation_energy_with_fermi_level_at_valence_band_top_eV": {"+1": null, "0": 0.72, "-1": 2.35}, "formation_energy_with_fermi_level_in_mid_gap_eV": 0.72, "growth_for_these_energies": {"favours_the_defect": "most", "chemical_potentials_from_elements_at_0_K_eV": {"Li": -2.42, "Cd": -1.76}, "in_equilibrium_with": ["O₂ gas at 1000 K and 1 bar", "solid Na₂O from the Materials Project", "solid Na₆CdO₄ from Alexandria", "solid Li₂O from the Materials Project"]}, "unpaired_electrons": {"0": 1, "-1": 0}, "capture_of_a_carrier": {"charge_before": 0, "captures": "electron", "zero_phonon_line_eV": 1.25, "relaxation_energy_eV": 0.82, "mean_phonon_energy_meV": 42, "huang_rhys_factor": 19.6, "classical_barrier_to_nonradiative_capture_eV": 0.06, "emission_peak_if_radiative_eV": null, "emission_width_at_300_K_eV": null}}, "structure": {"cell": {"a": 6.728, "c": 9.374}, "sites": [["Na", "2c", 0, 0, 0.2539], ["Na", "6g", 0.0411, 0.3583, 0.0922], ["Na", "6g", 0.0609, 0.6867, 0.4094], ["Cd", "2d", "1/3", "2/3", 0.7403], ["O", "1a", 0, 0, 0], ["O", "2d", "1/3", "2/3", 0.9753], ["O", "6g", 0.0388, 0.6947, 0.6598]], "relaxed_in": "r²SCAN", "starting_structure": "a calculated one from the Materials Project"}, "ground_state": {"method": "r²SCAN", "program": "our DFT code", "energy_above_hull_meV_per_atom": 2, "magnetic_order": "none"}, "notes_on_the_results": {"notes": ["Aligned by the mean electrostatic potential, HSE06's valence-band top lies 0.69 eV below r²SCAN's, and its conduction-band bottom 0.19 eV above r²SCAN's, whose gap is 2.00 eV with the supercell's settings. Unless it is said below, a deep level stays put while those edges move, so its depth changes by that edge's shift.", "The formation energies and levels are from single points in our DFT code with r²SCAN, at the same k-point, on the structures that VASP relaxed: the perfect cell's and the defect's at charges of +2, +1, 0 and −1, and also as the trapped hole distorts it. The elements' energies are our DFT code's too, as the chemical potentials are. The structures, the spins, the orbitals that decide which states count and the relaxation that follows a capture are VASP's. So are r²SCAN's own gap and band edges above, and the energy by which the perfect crystal traps a carrier, which therefore compares only roughly with the energies here.", "At the level (0/−1) the hole is localised on a single O (one with 1 Li and 6 Na neighbours). Its energy is taken from the orbital that it empties, in the distorted cell with that orbital filled, since r²SCAN would spread it out, and moves with the valence-band top from r²SCAN to HSE06. It isn't known whether the defect can turn positive, since no starting structure put a second hole into the first one's distortion.", "At a charge of −1, it has 4 O at 2.13 to 2.20 Å, where Cd had 4 O at 2.21 Å. At a charge of 0 the defect has the localised hole. 84% of its orbital is on one O. The O's bond to Li, of 2.20 Å, lengthens by 0.48 Å, and its 6 bonds to Na, of 2.30 to 2.36 Å, lengthen by between 0.05 and 0.11 Å. The O moves 0.19 Å relative to those neighbours.", "At a charge of +1 it or the atoms near it can rearrange, but the best such structure that was found didn't come out stable: it has 4 O at 1.93 to 1.98 Å, where Cd had 4 O at 2.21 Å, and lies 0.4 Å off the site, and 2 O atoms have moved 1.0 to 1.1 Å off their sites, and two O have formed a bond of 1.57 Å.", "These energies put the crystal 2 meV per atom above its competing phases of other formulas, which is within the functional's error, so it is taken as level with them, which narrows the chemical potentials' range or fixes them.", "At a charge of 0 the defect can capture an electron from the conduction-band bottom, which frees 1.25 eV. The atoms then move, by 2.1 amu^½ Å in mass-weighted distance, and give 0.82 eV to phonons, so the emission peaks at 0.43 eV. Of that relaxation, 0.35 eV is the correction for the cell's size, mostly for the ions' polarisation beyond it. The motion and its forces are only those within the cell. By the forces that set off that motion, the phonons' mean energy is 42 meV, and so the Huang–Rhys factor is 20. That makes the band 0.43 eV wide at half its height in the cold, and 0.53 eV at 300 K. The two states' parabolas cross 0.06 eV up, which is the classical barrier to capture without light. Any error in HSE06's gap passes into these energies. Stiff modes rule the phonons' mean energy, so the Huang–Rhys factor is a lower bound. By these energies so much of what the capture frees goes to phonons that it would hardly give light, so its peak and width are only for information. In our tests in GaN, this method's emission peaks were 0.15 to 0.9 eV too low.", "By this method a hole also traps itself in the perfect crystal, by 0.66 eV, so no more than the rest of its depth binds it to the defect.", "O₂ is taken as no richer than at 1000 K and 1 bar, and all else is at 0 K. With the Fermi level less than 0.54 eV below the conduction-band bottom its energy is below zero, so it would form until it had pushed the Fermi level back.", "Only the nearest neighbours are listed, so longer bonds may be left out. HSE06 often makes so wide a gap too narrow, by a few tenths of an eV or, in the widest, by over 2 eV, so levels may lie further from one edge or both than is given, and one just inside the true gap may be missed. The edges' error also passes into the formation energies of charged states, and of those with a shallow or localised carrier.", "With two or more holes, this defect may have a lower structure than the search found, since two O atoms can then bond, and not every pair was tried. So the values that this is likeliest to change aren't given, and the others are for the structures that were found."]}, "run_times": {"this_property": ["Our DFT code, r²SCAN single point (25 atoms, 24 k-points): 13 s on 4 vCPUs (AMD EPYC).", "Our DFT code, HSE06 single point (25 atoms, 24 k-points): 55 s on 16 vCPUs (AMD EPYC).", "Our DFT code, r²SCAN single point with band energies (25 atoms, 48 k-points, bands at 4 k-points): 16 s on 4 vCPUs (AMD EPYC).", "Our DFT code, r²SCAN DFPT Γ-point phonons, permittivity and Born charges with their ground state (25 atoms, 48 k-points, further k-points of its own for the field's response): 73 s on 16 vCPUs (AMD EPYC).", "pydefect, finite-size charge corrections, 24 runs: 2 to 6 s each on 4 vCPUs, summing to 69 s.", "Our DFT code, r²SCAN single point, 6 runs (75 atoms, 1 k-point): from 22 s to 61 s (spin-polarised, charged cell) on 4 vCPUs (Intel Xeon), summing to 3.4 min.", "Our DFT code, r²SCAN single point with band energies (25 atoms, 48 k-points, bands at 13 k-points): 15 s on 4 vCPUs (Intel Xeon).", "Its runs, timed or not, include those on the perfect crystal, and any on an element, but not those behind its hull of competing phases."]}}